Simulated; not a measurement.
{"material": "amorphous Hf₆₅Al₃₀Sr₅ oxide", "family": "amorphous high-κ oxides", "design": {"base": "Hf", "second": "Al", "second_percent": 30, "third": "Sr", "third_percent": 5, "fourth": null, "fourth_percent": 0, "nitrogen": 0}, "nominal_atomic_percent": {"Al": 10.71, "Hf": 23.21, "O": 64.29, "Sr": 1.79}, "method": "One cell of this glass, which learned potentials quenched from the melt and DFT then relaxed. One cell's values scatter about the glass's. Springs kept the hot anions from pairing. So fast a quench leaves more disorder than a real glass has, and the composition may really crystallise or unmix. VASP then calculated the cells in r²SCAN+rVV10 at one k-point, without spin. A cell counts as relaxed if no force is over 0.15 eV/Å. A learned potential proposes how the ions follow a strain or a field, and directions in which it slides are pinned. That can leave one cell's modulus a fifth too high. The moduli are Voigt's averages, an upper bound. Neighbours are counted within 1.32 times the cation's usual distance to its three nearest anions, and their means are over the cations. The mean bond length averages each kind of bond's median. The formation energy is from the elements' crystals and molecules, whose runs had their own cutoff and k-meshes, with no correction. The electrons' responses are plain r²SCAN's. The spectrum is of independent electrons on a finer mesh, with the empty bands raised by HSE06's shift. Tauc's line is fitted where α is 30,000 to 200,000 per cm, and no gap is given where it ends well below the cells' lowest transitions. The index is at 633 nm, from ε∞ in a finite field, with that spectrum's dispersion.", "check_against_measurements": {"summary": "Against measurements on dense films and bulk glasses of oxides and oxynitrides, this method's mean error, and its root-mean-square error in a change, were: density 1% low and 5% (45 cases); Young's modulus 18% low and 21% (29 cases); index 1% high and 3% (34 cases); dielectric constant κ 3% low and 37% (76 cases); Tauc gap 13% low and 23% (31 cases, and 1 with no value). Over amorphous materials of all sorts, they were 1% high and 2% for 50 bond lengths, and 1% high and 13% for 53 coordination numbers. No formation energy or thermal conductivity was compared.", "properties": {"density": {"bar": "met", "least_change_taken_as_resolved": "12%"}, "Young's modulus": {"bar": "missed, with an error in a change of 21% (23% among films), against a bar of 11% and 64% for predicting no change", "least_change_taken_as_resolved": "26%"}, "refractive index": {"bar": "missed, with an error in a change of 4.1% among films, against a bar of 3.5% and 19% for predicting no change", "least_change_taken_as_resolved": "7%"}, "dielectric constant κ": {"bar": "missed, with an error in a change of 37% (45% among films), against a bar of 15% and 90% for predicting no change", "least_change_taken_as_resolved": "57%"}, "Tauc gap": {"bar": "missed, with an error in a change of 23%, against a bar of 9% and 39% for predicting no change", "least_change_taken_as_resolved": "26%"}, "mean bond length": {"bar": "missed, with an error in a change of 2.7% among films, against a bar of 2% and 22% for predicting no change", "least_change_taken_as_resolved": "4%"}, "mean coordination number": {"bar": "missed, with an error in a change of 13% (15% among films), against a bar of 10% and 69% for predicting no change", "least_change_taken_as_resolved": "17%"}}}, "atoms_in_the_cell": {"Al": 12, "Hf": 23, "O": 66, "Sr": 2}, "density_g_per_cm3": 7.721, "youngs_modulus_gpa": 161.096, "mean_coordination": 6.162, "mean_bond_length_angstrom": 2.083, "formation_energy_ev_per_atom": -3.545, "bulk_modulus_gpa": 139.092, "shear_modulus_gpa": 61.63, "failures": [], "structure_from_the_learned_potential": {"cubic_cell_side_angstrom": 10.695, "positions_angstrom": {"Al": [[2.213, 2.197, 4.984], [8.382, 4.639, 5.404], [5.378, 8.739, 3.234], [1.97, 9.935, 7.181], [5.685, 2.854, 0.182], [2.709, 8.045, 4.855], [1.712, 6.858, 7.539], [10.383, 3.083, 5.051], [6.21, 5.765, 6.475], [6.04, 6.228, 3.749], [10.096, 5.582, 0.794], [6.033, 8.666, 0.135]], "Hf": [[0.182, 0.051, 9.396], [0.411, 4.188, 7.924], [1.748, 3.649, 0.771], [4.939, 8.064, 7.985], [3.588, 1.616, 8.487], [7.823, 3.698, 2.439], [3.84, 5.155, 9.392], [9.13, 2.73, 10.366], [6.562, 0.52, 1.774], [7.655, 8.192, 5.77], [1.508, 7.753, 10.171], [4.44, 0.184, 5.437], [9.38, 1.427, 7.301], [0.005, 6.437, 3.71], [3.045, 6.261, 1.853], [4.55, 2.831, 3.152], [10.436, 9.885, 5.028], [10.493, 1.306, 2.313], [6.813, 10.655, 8.778], [6.204, 2.597, 7.415], [7.574, 1.131, 4.63], [6.549, 5.831, 0.21], [3.495, 4.783, 6.166]], "O": [[3.705, 9.31, 6.872], [8.433, 0.54, 2.686], [7.228, 10.109, 0.102], [3.023, 3.17, 9.853], [9.852, 0.942, 0.311], [5.265, 9.492, 1.61], [3.92, 9.154, 4.193], [7.476, 1.116, 6.73], [5.613, 1.93, 5.32], [1.948, 7.093, 3.541], [9.668, 3.097, 1.781], [8.371, 9.953, 5.182], [8.375, 4.806, 0.507], [2.206, 5.628, 10.619], [3.313, 4.057, 2.0], [5.969, 4.23, 1.654], [4.812, 1.696, 1.378], [9.511, 6.6, 2.218], [10.123, 4.879, 4.732], [6.782, 7.869, 3.955], [3.167, 7.184, 8.815], [6.918, 9.158, 7.504], [4.2, 3.216, 7.368], [10.616, 2.131, 8.816], [10.435, 7.004, 10.52], [7.003, 7.522, 1.139], [2.729, 0.997, 6.3], [7.465, 5.197, 3.751], [7.914, 2.407, 8.745], [5.42, 1.698, 9.468], [5.76, 7.509, 6.22], [1.225, 8.518, 8.208], [5.148, 5.337, 5.021], [4.545, 6.083, 0.412], [6.214, 7.219, 9.449], [8.543, 3.047, 4.362], [3.267, 3.595, 4.603], [2.632, 6.693, 6.018], [8.942, 10.599, 8.708], [6.945, 4.123, 6.471], [4.696, 6.97, 2.896], [9.835, 7.92, 4.825], [0.873, 5.183, 1.951], [0.811, 2.334, 3.85], [7.97, 6.246, 6.184], [7.33, 2.233, 0.67], [0.7, 9.512, 0.126], [2.319, 4.984, 7.905], [2.665, 8.04, 1.065], [10.684, 4.197, 10.185], [5.724, 4.225, 9.696], [1.258, 3.266, 6.2], [6.039, 10.49, 3.83], [3.428, 1.228, 3.831], [9.517, 3.496, 6.724], [6.552, 2.238, 3.106], [0.307, 10.207, 3.138], [1.483, 1.725, 1.251], [1.551, 9.176, 5.54], [4.848, 5.719, 7.613], [5.122, 0.662, 7.417], [5.164, 9.505, 9.47], [2.199, 0.236, 8.828], [9.775, 1.247, 5.283], [0.229, 10.672, 7.117], [0.125, 6.053, 7.558]], "Sr": [[9.2, 8.788, 1.259], [2.827, 10.376, 1.791]]}}, "structure_relaxed_by_dft": {"cubic_cell_side_angstrom": 10.677, "positions_angstrom": {"Al": [[2.222, 2.184, 4.968], [8.38, 4.623, 5.398], [5.374, 8.723, 3.23], [1.972, 9.932, 7.162], [5.669, 2.847, 0.183], [2.707, 8.033, 4.848], [1.706, 6.85, 7.525], [10.384, 3.074, 5.042], [6.204, 5.747, 6.46], [6.041, 6.222, 3.745], [10.06, 5.585, 0.8], [6.016, 8.646, 0.128]], "Hf": [[0.183, 0.049, 9.383], [0.411, 4.18, 7.928], [1.722, 3.646, 0.777], [4.922, 8.035, 7.957], [3.582, 1.612, 8.469], [7.814, 3.682, 2.437], [3.828, 5.136, 9.375], [9.108, 2.729, 10.351], [6.544, 0.518, 1.768], [7.662, 8.173, 5.76], [1.499, 7.733, 10.15], [4.443, 0.181, 5.421], [9.37, 1.427, 7.289], [0.008, 6.427, 3.696], [3.039, 6.252, 1.851], [4.551, 2.863, 3.137], [10.419, 9.876, 5.021], [10.467, 1.291, 2.301], [6.799, 10.624, 8.753], [6.193, 2.599, 7.422], [7.561, 1.133, 4.628], [6.532, 5.824, 0.215], [3.484, 4.768, 6.154]], "O": [[3.698, 9.295, 6.856], [8.415, 0.543, 2.676], [7.212, 10.086, 0.097], [3.004, 3.163, 9.838], [9.83, 0.941, 0.313], [5.257, 9.474, 1.607], [3.919, 9.134, 4.188], [7.467, 1.118, 6.726], [5.614, 1.925, 5.323], [1.95, 7.085, 3.534], [9.666, 3.096, 1.785], [8.358, 9.942, 5.167], [8.359, 4.788, 0.506], [2.191, 5.619, 10.605], [3.291, 4.059, 1.994], [5.942, 4.211, 1.659], [4.797, 1.698, 1.376], [9.466, 6.586, 2.227], [10.123, 4.863, 4.714], [6.784, 7.864, 3.945], [3.154, 7.162, 8.798], [6.907, 9.135, 7.478], [4.187, 3.217, 7.359], [10.602, 2.136, 8.808], [10.395, 7.007, 10.512], [6.986, 7.508, 1.146], [2.727, 0.993, 6.298], [7.456, 5.184, 3.738], [7.91, 2.418, 8.725], [5.418, 1.698, 9.451], [5.756, 7.486, 6.192], [1.226, 8.516, 8.19], [5.143, 5.31, 5.003], [4.534, 6.067, 0.405], [6.199, 7.208, 9.436], [8.538, 3.036, 4.349], [3.261, 3.592, 4.584], [2.63, 6.682, 6.009], [8.925, 10.591, 8.695], [6.937, 4.11, 6.454], [4.694, 6.955, 2.891], [9.823, 7.905, 4.833], [0.86, 5.194, 1.952], [0.819, 2.316, 3.835], [7.965, 6.224, 6.166], [7.316, 2.239, 0.673], [0.704, 9.496, 0.136], [2.311, 4.968, 7.887], [2.67, 8.025, 1.051], [10.659, 4.203, 10.17], [5.714, 4.213, 9.674], [1.265, 3.253, 6.188], [6.026, 10.47, 3.828], [3.436, 1.232, 3.831], [9.509, 3.497, 6.706], [6.539, 2.228, 3.104], [0.304, 10.179, 3.125], [1.477, 1.714, 1.233], [1.554, 9.17, 5.524], [4.84, 5.709, 7.599], [5.114, 0.666, 7.407], [5.145, 9.485, 9.447], [2.189, 0.239, 8.812], [9.761, 1.246, 5.269], [0.224, 10.655, 7.102], [0.119, 6.053, 7.589]], "Sr": [[9.181, 8.78, 1.276], [2.81, 10.348, 1.801]]}}, "run_times": ["melt and quench on the learned potential PET-MAD-S 1.6 (with VASP's single points, to correct its pressure), 6 runs (98 to 103 atoms): 6,760 to 7,296 s each on 4 vCPUs (AMD EPYC).", "r²SCAN+rVV10 relaxation in VASP, 6 runs (98 to 103 atoms): 274 to 2,003 s each on 16 vCPUs (AMD EPYC, Intel Xeon).", "r²SCAN response to a field in VASP, 4 runs (98 to 101 atoms): 1,526 to 2,131 s each on 16 vCPUs (AMD EPYC).", "r²SCAN+rVV10 force constants in VASP, 4 runs (98 to 101 atoms): 544 to 939 s each on 16 vCPUs (AMD EPYC, Intel Xeon).", "r²SCAN+rVV10 elastic constants in VASP, 6 runs (98 to 103 atoms): 772 to 1,251 s each on 16 vCPUs (AMD EPYC, Intel Xeon).", "HSE06 levels in VASP, 4 runs (98 to 101 atoms): 195 to 324 s each on 16 vCPUs (AMD EPYC).", "r²SCAN optical spectrum in VASP, 4 runs (98 to 101 atoms): 759 to 1,265 s each on 16 vCPUs (AMD EPYC)."]}